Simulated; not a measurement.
{"formula": "K2HfCl6", "space_group": "P2_1/c", "property": "spin–orbit splittings at the band edges", "method": {"name": "r²SCAN with spin–orbit coupling", "program": "dft", "known_error": "In our tests on 11 semiconductors with no atom heavier than tellurium, r²SCAN's split-off energies were typically 5% under the measured ones (in Carrier and Wei, arXiv:cond-mat/0403409), while its gaps are usually too narrow, and its spin splittings have had only one test against measurement (Sakano et al., arXiv:1205.3005)."}, "notes": ["The bands, and so the gap, were made self-consistent with spin–orbit coupling, with no atom moved.", "The crystal has an inversion, which with time reversal keeps every level twofold, so no band's spins are split.", "The remaining notes are on the crystal's structure and ground state.", "The gap of a halide in r²SCAN+rVV10 is typically 25 to 35% too narrow, by our tests."], "structure": {"cell": {"a": 6.963, "b": 7.142, "c": 12.031, "beta": 124.7}, "sites": [["K", "4e", 0.2665, 0.055, 0.7512], ["Hf", "2a", 0, 0, 0], ["Cl", "4e", 0.1796, 0.0054, 0.2437], ["Cl", "4e", 0.2259, 0.7183, 0.0292], ["Cl", "4e", 0.3173, 0.1977, 0.0335]], "relaxed_in": "r²SCAN+rVV10", "starting_structure": "a calculated one from the Alexandria database"}, "values": {"r²SCAN_gap_without_the_coupling_eV": 4.67, "r²SCAN_gap_with_the_coupling_eV": 4.59, "valence_top_at": "Γ", "conduction_bottom_at": "Γ", "valence_spin_splitting_meV": 0, "valence_spin_splitting_coefficient_α_eV_Å": 0, "conduction_spin_splitting_meV": 0, "conduction_spin_splitting_coefficient_α_eV_Å": 0}, "ground_state": {"method": "r²SCAN+rVV10", "program": "dft", "energy_above_hull_meV_per_atom": 0, "magnetic_order": "none"}, "notes_on_the_results": {"notes": ["Without the coupling, neither edge is a threefold level that lies clear of the other bands, so no split-off energy is given."]}, "run_times": {"this_property": ["r²SCAN single point (18 atoms, 24 k-points): 12 s on 4 vCPUs (AMD EPYC).", "r²SCAN single point (18 atoms, 90 k-points): 14 s on 16 vCPUs (Intel Xeon).", "r²SCAN single point with band energies, 3 runs (18 atoms, 24 k-points): from 7 s (bands at 17 k-points) to 12 s (bands at 30 k-points) on 16 vCPUs, summing to 29 s.", "r²SCAN+SOC single point with band energies (18 atoms, 24 k-points, with a search for the band edges over many further k-points): 22 s on 16 vCPUs (AMD EPYC).", "Together these used 18 vCPU-minutes."]}}